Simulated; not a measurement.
{"formula": "La6Sb2TeSe3", "space_group": "C2/m", "property": "Mössbauer parameters", "of": {"nucleus": "121Sb"}, "method": {"name": "r²SCAN+rVV10", "program": "dft", "known_error": "In our tests its isomer shifts missed 16 measured ones by 0.5 mm/s on average, and its quadrupole couplings missed 83 measured ones of various elements, three of them Sb's, by 10% in the median."}, "notes": ["The parameters are for atoms at rest. Velocities are for the γ ray of 37.13 keV. The coupling is eQVzz, for the ground level's tabulated quadrupole moment Q of −543 mb (Stone, IAEA, INDC(NDS)-0833, 2021).", "The isomer shift is against InSb, from the density at the nucleus by a straight line that is fitted to the measured shifts of 16 sites. In our tests that line put InSb itself at +0.47 mm/s, and not at zero. How well it ranks similar crystals hasn't been tested.", "Spin–orbit coupling is left out, which can move the gradients at and beside Sb and Te. In our tests it moved some heavy elements' by next to nothing, and Bi's in Bi₂Se₃ by over half."], "caution": "Some of these results are doubtful; see the notes after them.", "structure": {"cell": {"a": 19.382, "b": 4.454, "c": 8.904, "beta": 103.14}, "sites": [["La", "4i", 0.1644, 0, 0.5902], ["La", "4i", 0.1718, 0, 0.0778], ["La", "4i", 0.497, 0, 0.2639], ["Sb", "4i", 0.3342, 0, 0.6681], ["Te", "2a", 0, 0, 0], ["Se", "2c", 0, 0, 0.5], ["Se", "4i", 0.334, 0, 0.1661]], "relaxed_in": "r²SCAN+rVV10", "starting_structure": "a calculated one from the Alexandria database"}, "values": {"sites": {"Sb": {"isomer_shift_mm_per_s": 1.2, "quadrupole_coupling_mm_per_s": 0.34}}}, "ground_state": {"method": "r²SCAN+rVV10", "program": "dft", "energy_above_hull_meV_per_atom": 17, "magnetic_order": "none"}, "notes_on_the_results": {"notes": ["At Sb, a coarser mesh of k-points changes the quadrupole coupling by 0.09 mm/s.", "So its gradient, in 10²¹ V/m², isn't given as a value: Vzz = −0.77 along b and η = 0.74.", "By Löwdin's projections, Sb's valence shell holds 1.51 s and 3.87 p electrons, of which the p orbital along the axis of Vzz holds 1.29 electrons, and the two across it 1.29 each on average. These counts move charge from anions to cations, so they compare only between sites with like neighbours, and to about 0.03 electron. In our tests an imbalance of under 0.2 electron followed the gradient poorly. In a few test crystals an s electron was worth about −19 mm/s of shift, and a p electron +1."]}, "run_times": {"this_property": ["r²SCAN+rVV10 single point with electric field gradients, 2 runs (12 atoms): 29 s (588 k-points) and 30 s (270 k-points) on 16 vCPUs (AMD EPYC).", "r²SCAN+rVV10 single point (12 atoms, 270 k-points): 36 s on 16 vCPUs (AMD EPYC).", "Together these used 25 vCPU-minutes."]}}